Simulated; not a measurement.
{"formula": "Ba4AgTa3O12", "space_group": "Im-3m", "property": "band gap", "method": {"name": "HSE06, without phonons or spin–orbit coupling, but for the values that name the coupling", "program": "dft", "known_error": "In our tests on 25 oxides of early transition metals to which it gave 2 to 4 eV, HSE06 missed the measured gap, mostly an edge of absorption, by 0.4 eV on average, and was usually too wide."}, "notes": ["Whether the gap is direct is left open, since the calculated cell is nearly 4 copies of a smaller one, whose bands it folds together.", "The change that spin–orbit coupling makes to the gap is from HSE06 made self-consistent with it."], "values": {"band_gap_eV": 2.32, "gap_type": null, "least_direct_gap_eV": null, "band_gap_with_spin_orbit_eV": 2.21}, "structure": {"cell": {"a": 8.354}, "sites": [["Ag", "2a", 0, 0, 0], ["Ba", "8c", 0.25, 0.25, 0.25], ["Ta", "6b", 0, 0.5, 0.5], ["O", "12d", 0.25, 0, 0.5], ["O", "12e", 0.275, 0, 0]], "relaxed_in": "r²SCAN", "starting_structure": "a calculated one from the Alexandria database"}, "ground_state": {"method": "r²SCAN", "program": "dft", "energy_above_hull_meV_per_atom": 82, "band_gap_eV": 1.18, "band_gap_with_spin_orbit_eV": 1.06, "magnetic_order": "none"}, "run_times": {"this_property": ["HSE06 single point (20 atoms, 4×4×4 k-mesh): 24 s on 16 vCPUs (AMD EPYC).", "HSE06 single point with band energies (20 atoms, 3×3×3 k-mesh, bands at 1 k-point): 15 s on 16 vCPUs (AMD EPYC).", "HSE06+SOC single point with band energies (20 atoms, 3×3×3 k-mesh, bands at 1 k-point): 74 s on 32 vCPUs (AMD EPYC).", "Together these used 50 vCPU-minutes."]}}